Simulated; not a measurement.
{"formula": "Ge3Si13", "space_group": "P1", "property": "large polarons", "method": {"name": "r²SCAN, by Fröhlich's model and Feynman's solution of it, from the band masses, the Born charges and the vibrations at Γ", "program": "dft", "known_error": "In our tests on six simple semiconductors and halides, the electrons' coupling lay within 20% of the value that follows from measurements in five (listed by Devreese, arXiv:cond-mat/0004497) and was half of it in CuCl (whose measured phonon we took from memory), and holes, edges of d or f bands and compounds of Pb, Bi or Po weren't tested."}, "notes": ["Masses are in electron masses, at the polar phonons' energy from each band edge, and α is the Fröhlich coupling. The model leaves out short-range forces, which can trap a carrier whatever its α.", "Here k is in the reciprocal vectors of the cell that is given."], "caution": "Some of these results are doubtful; see the notes after them.", "values": {"electron_frohlich_coupling": null, "electron_polaron_binding_meV": null, "electron_polaron_mass_m_e": null, "hole_frohlich_coupling": 0.001, "hole_polaron_binding_meV": 0.021, "hole_polaron_mass_m_e": 0.28, "mean_longitudinal_polar_phonon_meV": 19}, "structure": {"cell": {"a": 6.714, "b": 10.254, "c": 10.255, "alpha": 81.78, "beta": 70.9, "gamma": 83.74}, "sites": [["Ge", "1a", 0, 0, 0], ["Ge", "1a", 0.0008, 0.3736, 0.8759], ["Ge", "1a", 0.3724, 0.6059, 0.046], ["Ge", "1a", 0.5001, 0.8155, 0.062], ["Ge", "1a", 0.8728, 0.6735, 0.3581], ["Ge", "1a", 0.8739, 0.5506, 0.7305], ["Si", "1a", 0.0004, 0.2499, 0.2506], ["Si", "1a", -0.0003, 0.8787, 0.3754], ["Si", "1a", 0.0002, 0.755, 0.7478], ["Si", "1a", 0.0025, 0.498, 0.4966], ["Si", "1a", 0.3723, 0.8614, 0.2995], ["Si", "1a", 0.3725, 0.7369, 0.6708], ["Si", "1a", 0.3736, 0.1109, 0.5464], ["Si", "1a", 0.3746, 0.2329, 0.1717], ["Si", "1a", 0.3747, 0.4839, 0.4215], ["Si", "1a", 0.378, 0.9884, 0.9176], ["Si", "1a", 0.3794, 0.3597, 0.7941], ["Si", "1a", 0.4931, 0.6882, 0.4384], ["Si", "1a", 0.4962, 0.5636, 0.8082], ["Si", "1a", 0.499, 0.0631, 0.3134], ["Si", "1a", 0.5004, 0.1896, 0.9363], ["Si", "1a", 0.5008, 0.3127, 0.5613], ["Si", "1a", 0.5001, 0.4338, 0.1894], ["Si", "1a", 0.5002, 0.9393, 0.6854], ["Si", "1a", 0.8718, 0.1713, 0.857], ["Si", "1a", 0.8725, 0.0487, 0.2369], ["Si", "1a", 0.8722, 0.4203, 0.1126], ["Si", "1a", 0.8748, 0.2968, 0.4835], ["Si", "1a", 0.8739, 0.9249, 0.6084], ["Si", "1a", 0.8776, 0.7947, 0.982], ["Si", "1a", 0.9948, 0.6234, 0.1228], ["Si", "1a", 0.9994, 0.1264, 0.6239]], "relaxed_in": "r²SCAN", "starting_structure": "a calculated one from the Open Quantum Materials Database"}, "ground_state": {"method": "r²SCAN", "program": "dft", "energy_above_hull_meV_per_atom": 5, "magnetic_order": "none"}, "notes_on_the_results": {"notes": ["ε∞ is 12.21 and ε₀ is 12.2, and 1/ε∞ − 1/ε₀, as a mean over directions, is 0.0000667. The longitudinal polar modes that screen most lie between 13 and 30 meV.", "Electrons, at a point near k = (0.41, −0.17, 0.17): the conductivity mass is 0.21, and α uses ⟨√m⟩² = 0.30. Summed over the polar modes, α is 0.00, and with a mean phonon of 19 meV the length √(ħ/2mω) is 25.8 Å. The polaron is bound by 0.019 meV, and its mass is 0.22. With the band's anisotropy, the coupling adds to the polaron's mass, to first order, as α = 0.00 would in a round band. By direction and band, the masses run from about 0.19 to 0.96 or more, so one mass stands for them only roughly. The conductivity mass and the polaron's mass are unsure, since they depend on how the band is interpolated and averaged between the calculated directions. None of these numbers for the electrons counts as a value, since their band is so far from a parabola that the conductivity mass may be far too light, and since in r²SCAN another valley at a point near k = (0.41, −0.24, 0.58), or a flat stretch of the band, lies within 0.05 eV of their edge, and the model leaves that out.", "Holes, at Γ: the conductivity mass is 0.28, and α uses ⟨√m⟩² = 0.35, over 3 bands. Summed over the polar modes, α is 0.00, and with a mean phonon of 19 meV the length √(ħ/2mω) is 23.9 Å. The polaron is bound by 0.021 meV, and its mass is 0.28. By direction and band, the masses run from about 0.086 to 2.4 or more, so one mass stands for them only roughly.", "Each band within 0.12 eV of an edge is calculated out to 0.4 Å⁻¹ from it, and interpolated smoothly between the calculated directions. The conductivity mass is from the carriers' mean squared speed in those bands, by Boltzmann's weights. Their kT is set to two fifths of the phonons' energy, so that a parabolic band's current would be carried at that energy.", "For the coupling and the range of masses, a band is taken as a parabola in each direction, which understates α and the polaron's mass where it flattens further out. Where it doesn't reach the phonons' energy, the parabola is fitted where it comes nearest to that, and is rough. In the coupling, a split-off band counts by its Boltzmann factor at 300 K, or is left out if it's over 0.04 eV away and flat in some direction. A polaron's mass is the conductivity mass times the factor that Feynman's whole solution gives for the ellipsoid that best fits its band.", "With so narrow a calculated gap, ε∞ and a light band's mass can be far off, and the polarons' values with them.", "The remaining notes are on the crystal's structure and ground state.", "At its size, the gap in r²SCAN is typically 20 to 40% too narrow, by our tests, and can be under half the real one."]}, "run_times": {"this_property": ["r²SCAN DFPT Γ-point phonons, permittivity and Born charges with their ground state (32 atoms, 40 k-points, 105-point k-mesh for the density and further k-points of its own for the field's response): 8.2 min on 16 vCPUs (AMD EPYC).", "r²SCAN single point with band energies, 2 runs (32 atoms, 40 k-points): 3 s (bands at 30 k-points) and 7 s (bands at 393 k-points) on one H100 GPU.", "r²SCAN single point with band energies (32 atoms, 40 k-points, bands at 189 k-points): 2.3 min on 16 vCPUs (Intel Xeon).", "r²SCAN single point with band energies, 2 runs (32 atoms, 40 k-points): 40 s (bands at 1 k-point) and 90 s (bands at 15 k-points) on 4 vCPUs (Intel Xeon 6975P-C).", "r²SCAN single point with band energies (32 atoms, 40 k-points, bands at 190 k-points): 1.9 min on 16 vCPUs (Intel Xeon).", "Together these used 3.5 vCPU-hours and 11 s of an H100."]}}